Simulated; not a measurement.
{"formula": "ZnCr2O7", "space_group": "P2_1", "property": "orbital make-up of the electronic states", "method": {"name": "r²SCAN, with Löwdin's projections of the states", "program": "our DFT code", "known_error": "In our tests on 61 crystals, our DFT code and VASP agreed within 0.05 eV on a centre and 1 point on a share nine times in ten, but another choice of orbitals often changes a share by 10 to 60% of itself, and typically moves a centre by 0.1 eV, or by 0.3 for an early metal's d and 0.7 for a metal's p."}, "notes": ["Our DFT code projects the states on free atoms' orbitals, made orthogonal by Löwdin's method, and our own script averages over energy, so counts and shares are approximate.", "A shell's centre is the mean energy of the middle 80% of its filled states, over all its element's atoms, and its marks are the means around their 10% and 90% points. Its count includes its share of the bonds, so a formally empty shell has one too.", "What a shell has below the lowest energy that is counted, as in the 2s bands of N, O and F, is left out, so its count can be short.", "In our tests against measurement (in arXiv:1505.05245 and arXiv:2007.11150), r²SCAN put the d states of Zn and Cd 1.6 to 3.2 eV too high.", "Energies are from the valence-band top, and states are counted down to −12 eV, or −17 for Zn 3d. A shell may have gaps between its marks, so its centre is a mean and needn't be a level. Weight in a distant band can pull a mark far out, and the centre too.", "The shares of the highest filled and the lowest empty state are means over any states that are degenerate with them. Those within 0.3 eV can differ, since a flatter band nearby can outweigh that state.", "The rest of the states lies in shells that aren't named, such as most elements' outer s, or in no orbital, as between the atoms. Most metals' empty p shells aren't projected on, so their neighbours' counts and shares take in part of that weight.", "The remaining notes are on the crystal's structure and ground state.", "In a chromate or an alkali metal's vanadate, the gap in r²SCAN can be too wide, as four were by 15 to 23% in our tests."], "caution": "The crystal's structure or ground state is in some doubt; see the notes after the results.", "structure": {"cell": {"a": 6.344, "b": 8.039, "c": 6.43, "beta": 102.32}, "sites": [["Zn", "2a", -0.0373, 0, 0.3505], ["Cr", "2a", 0.0721, 0.9154, 0.8497], ["Cr", "2a", 0.4414, 0.9986, 0.2565], ["O", "2a", 0.0547, 0.7337, 0.7392], ["O", "2a", 0.0014, 0.0565, 0.668], ["O", "2a", 0.0742, 0.4267, -0.0243], ["O", "2a", 0.2636, 0.9302, 0.3863], ["O", "2a", 0.3234, 0.4094, 0.6625], ["O", "2a", 0.3353, 0.9484, 0.9877], ["O", "2a", 0.4612, 0.1923, 0.2747]], "relaxed_in": "r²SCAN", "starting_structure": "a calculated one from the Alexandria database"}, "values": {"filled_shells": {"Zn 3d": {"electrons_per_atom": 9.9, "centre_eV": -4.27, "lower_mark_eV": -5.3, "upper_mark_eV": -2.0}, "Cr 3d": {"electrons_per_atom": 3.9, "centre_eV": -3.7, "lower_mark_eV": -5.1, "upper_mark_eV": -2.3}, "O 2p": {"electrons_per_atom": 4.7, "centre_eV": -2.31, "lower_mark_eV": -4.9, "upper_mark_eV": -0.5}}, "shares_within_0.3_eV_of_the_valence_band_top_percent": {"O 2p": 88, "Zn 3d": 9, "Cr 3d": 1, "the rest": 1}, "shares_within_0.3_eV_of_the_conduction_band_bottom_percent": {"Cr 3d": 56, "O 2p": 37, "the rest": 7}, "shares_of_the_highest_filled_state_percent": {"O 2p": 88, "Zn 3d": 10, "Cr 3d": 1, "the rest": 1}, "shares_of_the_lowest_empty_state_percent": {"Cr 3d": 59, "O 2p": 32, "the rest": 9}}, "ground_state": {"method": "r²SCAN", "program": "our DFT code", "energy_above_hull_meV_per_atom": 49, "magnetic_order": "none"}, "notes_on_the_results": {"notes": ["The remaining notes are on the crystal's structure and ground state.", "The crystal's relaxation moved far from the starting structure."]}, "run_times": {"this_property": ["Our DFT code, r²SCAN single point with density of states (20 atoms, 48 k-points, 567-point k-mesh for the density of states): 1.7 min on 16 vCPUs (AMD EPYC)."]}}